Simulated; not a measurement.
{"film": "amorphous In–Ga–Zn oxide (In:Ga:Zn = 1:3:6)", "defect": "an oxygen vacancy", "method": "Plane-wave PAW DFT in VASP 6.6.1, with the potentials In_d, Ga_d_GW, Zn, O and H, at 450 eV, in a periodic amorphous cell of about 72 metal atoms, made self-consistent at the one k-point (¼, ¼, ¼). Each run begins with a rough one in PBEsol, which in a charged cell gives a BRMIX warning, as it starts from neutral atoms. Every run is a single point at a structure that r²SCAN relaxed in our DFT code, in a cell that a learned potential had quenched. A defect's structure is a minimum from a search about one site. It needn't be the lowest there, nor its charge the stable one. The cell has one defect for about 100 O, and a uniform background cancels any charge. Its O are matched to the perfect film's by the least movement, which also names any vacant site, and a distance from the defect is from the nearest of that site and its H. r²SCAN and LAK are meta-GGAs, and HSE06 is a screened hybrid. A hyperfine coupling, as ESR or ENDOR sees it, is between the cell's one unpaired electron and a nucleus, with the atoms at rest, scalar relativity and no spin–orbit coupling. It has an isotropic (Fermi contact) part and a dipolar one, and its principal values include both. The core's polarisation is included for O, and left out for the metals. The nuclear g-factors are 5.586 for ¹H, −0.758 for ¹⁷O, 1.231 for ¹¹⁵In, 1.344 for ⁶⁹Ga and 0.350 for ⁶⁷Zn, from PySCF's table. An atom's spin is that within its own sphere, so the atoms' spins add up to less than one, and H's small sphere holds only about 37% of a neutral H atom's. The spread is the share of the atoms over which the spin lies, by the participation ratio of their spins' sizes. The pattern's standard deviation is that in field of all the ESR lines together, resolved splittings included, from the couplings of all the cell's In, Ga and H, taken as those isotopes, over all directions, at a g of 2 and in a much greater field. It isn't one line's width, and where one nucleus gives most of it, ESR may see separate lines. In, Ga and Zn count as bonded to O within 2.65, 2.35 and 2.5 Å, and to H within 2.45, 2.2 and 2.25, and H to O within 1.3.", "film's_making": "The film is modelled by 8 cubic, periodic and stoichiometric cells of 154 atoms, with no surface and no hydrogen of their own. A learned potential cooled each from a melt, at 10 K/ps from 1,900 to 700 K, at no pressure. r²SCAN relaxed the cells to zero pressure, though a cube keeps a shear stress of about 1 GPa, and aged them: it put a vacancy (neutral, and +2) or a proton at each O, or a hydride beside each metal atom, relaxed, undid that and relaxed again, and kept any form that was over 0.04 eV lower with no O–O or metal–metal bond. A wider search can still find lower ones. A sputtered or ALD film isn't made so, and its structure may differ.", "known_errors": "Such a form is almost never the stable one, and many sites have none. Of about 2,100, 99% lay over the mean of the two neighbouring charges in HSE06, and a neutral H atom by 1.7 to 3.2 eV. In eight small radicals in r²SCAN, each element's largest principal values were on average within 3% of those of PySCF with all electrons. In another, whose spin lies in a p orbital of O, r²SCAN's isotropic part there was 50% too large, and HSE06's 4%. At a Zn with spin in its d shell, the core's term that is left out can exceed the isotropic coupling. In six defects' cells in r²SCAN, four k-points moved the largest isotropic coupling by at most 3%, though in three the gap closed, so a larger cell, which wasn't tried, might not hold the electron so. LAK's and HSE06's values are at r²SCAN's structure, and would differ at their own. No second code has repeated a film.", "lab_check": "Against the largest principal values at ten nuclei, of interstitial Zn in ZnSe, H in CaF₂, muonium in MgO and the radicals ZnH, GaO and InO, HSE06's median miss was 5%, with eight within 30%, which passes our bars of 15% and three quarters. r²SCAN's was 5%, and LAK's 6%. But the only Ga and In among them, in GaO and InO, were 46 and 68% too small in HSE06, 30 and 44% in r²SCAN, and 10 and 12% in LAK. We found no measured coupling of a vacancy, or in a film.", "series": "Hyperfine couplings: oxygen vacancies in amorphous In–Ga–Zn oxide (In:Ga:Zn = 1:3:6)", "cell": {"name": "cell 3, site 132, from a later search", "atoms_with_no_defect": "In7 Ga21 Zn42 O84", "side_Å": 12.53, "film's_density_g/cm³": 5.44}, "charge": "+1", "metals_about_the_vacant_site_in_the_perfect_film": "Ga2Zn", "atoms_within_4_Å_of_the_defect_or_described_below,_by_their_numbers_in_this_cell,_xyz_in_Å": "the vacant site: 0.00 0.00 0.00; Ga 27: -1.47 -0.86 -0.23; Ga 10: 1.10 1.28 -0.41; O 94: 0.71 1.01 1.39; Zn 59: 0.79 -1.00 1.59; O 101: 1.77 0.15 -1.62; O 106: -0.70 -2.45 0.48; O 97: -0.10 2.51 -1.19; O 77: -2.66 -0.02 0.85; O 108: 2.06 -1.96 0.51; Zn 36: 0.82 -2.87 -0.80; O 78: -0.48 -1.05 3.05; O 122: -2.58 -1.43 -1.63; Zn 33: -2.00 2.37 -1.57; O 92: 2.50 2.46 0.14; Zn 29: 3.18 -1.16 -1.25; Zn 40: -2.41 -0.32 2.71; O 116: 0.77 -2.36 -2.68; In 6: 1.24 -0.33 -3.54; In 5: 1.05 3.20 1.73; Ga 18: -1.46 -3.93 1.41; Zn 66: -4.49 -0.18 0.44", "electrons": "one more than O²⁻, OH⁻, H⁻ and H₂ need", "spin's_spread": {"r²SCAN": 0.033, "LAK": 0.033, "HSE06": 0.028}, "atom_with_the_most_spin_in_its_sphere": {"r²SCAN": "Ga 27", "LAK": "Ga 27", "HSE06": "Ga 27"}, "nuclei,_which_are_any_H_and_the_atoms_with_the_most_spin_or_contact_density": [{"nucleus": "⁶⁹Ga of atom 27", "neighbours": "O at 1.82, 1.88 and 1.90 Å; nearest metal Zn at 2.90 Å", "from_the_defect_Å": 1.72, "in_the_perfect_film": "O at 1.80, 1.81, 1.85 and 1.87 Å; nearest metal Ga at 3.01 Å", "moved_from_there_Å": 0.22, "spin_in_s,_p_and_d": {"r²SCAN": "0.135 0.124 0.003", "LAK": "0.141 0.124 0.002", "HSE06": "0.140 0.127 0.007"}, "isotropic_coupling_MHz": {"r²SCAN": 2631, "LAK": 2772, "HSE06": 2698}, "principal_values_MHz": {"r²SCAN": [2552, 2554, 2785], "LAK": [2690, 2690, 2937], "HSE06": [2617, 2619, 2858]}}, {"nucleus": "¹⁷O of atom 77", "neighbours_(and_how_many_O_each_metal_has)": "Ga at 1.82 Å (3 O), Zn at 1.88 Å (3 O), Zn at 1.90 Å (4 O)", "from_the_defect_Å": 2.79, "in_the_perfect_film": "Ga at 1.80 Å (4 O), Zn at 1.87 Å (3 O), Zn at 1.91 Å (4 O)", "moved_from_there_Å": 0.14, "spin_in_s,_p_and_d": {"r²SCAN": "0.007 0.048 0.000", "LAK": "0.008 0.053 0.000", "HSE06": "0.008 0.047 0.000"}, "isotropic_coupling_MHz": {"r²SCAN": -66.2, "LAK": -68.5, "HSE06": -67.4}, "principal_values_MHz": {"r²SCAN": [-55.8, -56.4, -86.6], "LAK": [-58.2, -58.5, -88.7], "HSE06": [-57.1, -57.6, -87.6]}}, {"nucleus": "¹⁷O of atom 106", "neighbours_(and_how_many_O_each_metal_has)": "Ga at 1.90 Å (3 O), Ga at 1.91 Å (4 O), Zn at 2.03 Å (4 O), Zn at 2.36 Å (4 O)", "from_the_defect_Å": 2.59, "in_the_perfect_film": "Ga at 1.85 Å (4 O), Ga at 1.85 Å (4 O), Zn at 1.99 Å (4 O)", "moved_from_there_Å": 0.22, "spin_in_s,_p_and_d": {"r²SCAN": "0.009 0.039 0.000", "LAK": "0.009 0.042 0.000", "HSE06": "0.010 0.039 0.000"}, "isotropic_coupling_MHz": {"r²SCAN": -82, "LAK": -83, "HSE06": -87}, "principal_values_MHz": {"r²SCAN": [-74, -74, -98], "LAK": [-75, -75, -99], "HSE06": [-78, -79, -104]}}, {"nucleus": "⁶⁹Ga of atom 18", "neighbours": "O at 1.83, 1.87, 1.91 and 1.97 Å; nearest metal Zn at 3.14 Å", "from_the_defect_Å": 4.42, "in_the_perfect_film": "O at 1.83, 1.85, 1.87 and 1.99 Å; nearest metal Zn at 3.09 Å", "moved_from_there_Å": 0.08, "spin_in_s,_p_and_d": {"r²SCAN": "0.008 0.007 0.001", "LAK": "0.008 0.007 0.001", "HSE06": "0.008 0.007 0.001"}, "isotropic_coupling_MHz": {"r²SCAN": 155, "LAK": 144, "HSE06": 146}, "principal_values_MHz": {"r²SCAN": [150, 150, 164], "LAK": [139, 139, 154], "HSE06": [140, 141, 155]}}, {"nucleus": "⁶⁷Zn of atom 66", "neighbours": "O at 1.85, 1.88 and 1.92 Å; nearest metal Zn at 2.89 Å", "from_the_defect_Å": 4.51, "in_the_perfect_film": "O at 1.84, 1.87 and 1.92 Å; nearest metal Zn at 2.88 Å", "moved_from_there_Å": 0.08, "spin_in_s,_p_and_d": {"r²SCAN": "0.004 0.003 0.001", "LAK": "0.003 0.003 0.001", "HSE06": "0.003 0.003 0.001"}, "isotropic_coupling_MHz": {"r²SCAN": 16.3, "LAK": 14.9, "HSE06": 14.9}, "principal_values_MHz": {"r²SCAN": [15.5, 16.0, 17.5], "LAK": [14.1, 14.6, 16.2], "HSE06": [14.3, 14.5, 16.1]}}, {"nucleus": "¹¹⁵In of atom 5", "neighbours": "O at 2.09, 2.12, 2.16, 2.24 and 2.27 Å; nearest metal Ga at 2.87 Å", "from_the_defect_Å": 3.78, "in_the_perfect_film": "O at 2.11, 2.11, 2.12, 2.20 and 2.24 Å; nearest metal Zn at 3.13 Å", "moved_from_there_Å": 0.11, "spin_in_s,_p_and_d": {"r²SCAN": "0.004 0.002 0.000", "LAK": "0.004 0.002 0.000", "HSE06": "0.004 0.002 0.000"}, "isotropic_coupling_MHz": {"r²SCAN": 137, "LAK": 109, "HSE06": 122}, "principal_values_MHz": {"r²SCAN": [134, 134, 142], "LAK": [106, 107, 115], "HSE06": [120, 120, 128]}}], "ESR_pattern's_standard_deviation_mT": {"whole": {"r²SCAN": 106.4, "LAK": 111.6, "HSE06": 108.8}, "without_the_nucleus_that_adds_most": {"r²SCAN": 15.9, "LAK": 13.1, "HSE06": 14.3}}, "run_times": ["r²SCAN single point with spin, and hyperfine couplings, in VASP (153 atoms): 1,753 s on 16 vCPUs (AMD EPYC).", "LAK single point with spin, and hyperfine couplings, in VASP (153 atoms): 2,014 s on 16 vCPUs (AMD EPYC).", "HSE06 single point with spin, and hyperfine couplings, in VASP (153 atoms): 3,931 s on 32 vCPUs (AMD EPYC)."]}